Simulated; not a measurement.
{"formula": "V2WRu3", "space_group": "P4/mmm", "property": "electric field gradients and quadrupole couplings", "method": {"name": "r²SCAN", "program": "dft", "known_error": "In our tests on 74 crystals, none a known magnet or with a U, 83 quadrupole couplings lay typically 10% from the measured ones, but small ones can be far off, and in four salts with nearly degenerate d orbitals Fe's Mössbauer splittings were mostly 1.6 to 3 times too large."}, "notes": ["The gradients are for atoms at rest. Vzz is the tensor's principal value of largest size. A coupling is the size of eQVzz/h, for the isotope's tabulated quadrupole moment Q (Stone, IAEA, INDC(NDS)-0833, 2021). A site's number counts its element's sites in the structure's order.", "Spin–orbit coupling is left out, which can move the gradients at and beside W. In our tests it moved some heavy elements' by next to nothing, and Bi's in Bi₂Se₃ by over half.", "We haven't compared a gradient at W with measurement, so the known error doesn't cover it.", "The gradients are those of the magnetic state, whose order, uneven filling of the orbitals or slight distortion can give a site a gradient or an asymmetry that the structure's symmetry forbids. Where it makes a site's atoms differ, the largest is given. An NQR line leaves out the hyperfine field of that order, which would split it."], "caution": "Some of these results are doubtful; see the notes after them.", "values": {"sites": {"V": {"Vzz_1e21_V_per_m2": 1.68, "asymmetry": 0.0, "Vzz_axis": "along c", "isotope": "51V", "quadrupole_coupling_size_MHz": 2.12, "highest_NQR_line_MHz": 0.454}, "W": {"Vzz_1e21_V_per_m2": 0.79, "asymmetry": 0.0}, "Ru1": {"Vzz_1e21_V_per_m2": 3.16, "asymmetry": 0.0, "isotope": "101Ru", "quadrupole_coupling_size_MHz": 35.1, "highest_NQR_line_MHz": 10.5}, "Ru2": {"Vzz_1e21_V_per_m2": -1.0, "asymmetry": 0.0, "isotope": "101Ru", "quadrupole_coupling_size_MHz": 11.1, "highest_NQR_line_MHz": 3.34}}}, "structure": {"cell": {"a": 2.891, "c": 9.925}, "sites": [["V", "2g", 0, 0, 0.3407], ["W", "1a", 0, 0, 0], ["Ru", "1d", 0.5, 0.5, 0.5], ["Ru", "2h", 0.5, 0.5, 0.1935]], "relaxed_in": "r²SCAN", "starting_structure": "a calculated one from the Alexandria database"}, "ground_state": {"method": "r²SCAN", "program": "dft", "energy_above_hull_meV_per_atom": 83, "magnetic_order": "antiferromagnetic", "kind_of_order_is_decided_in_this_method": false}, "notes_on_the_results": {"notes": ["By Löwdin's projections, V's d orbitals hold 3.82 electrons, and dxy + dx²−y² − (dxz + dyz)/2 − dz² is +0.06, with z along the axis of Vzz. These counts move charge from anions to cations, so they compare only between sites with like neighbours, and to about 0.03 electron. A positive imbalance makes Vzz more positive, but uneven p orbitals, which aren't counted, often outweigh it.", "At W, Ru1 and Ru2, a coarser mesh of k-points may change the gradient by up to a quarter, or by 0.04 × 10²¹ V/m² where it is small.", "The remaining notes are on the crystal's structure and ground state.", "The magnetic order is undecided, since the lowest states are too close to rank with confidence. DFT often gives a metal weak moments that the real one lacks, so this one's may not be real."]}, "run_times": {"this_property": ["r²SCAN single point with electric field gradients, 2 runs (6 atoms, spin-polarised): 60 s (2,312 k-points) and 98 s (4,704 k-points) on 16 vCPUs (AMD EPYC).", "r²SCAN single point (6 atoms, 1,152 k-points, spin-polarised): 2.1 min on 4 vCPUs (AMD EPYC).", "Together these used 51 vCPU-minutes."]}}